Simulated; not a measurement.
{"formula": "YCoSn", "space_group": "Pnma", "property": "surface energy and work function", "of": {"face": "(1 0 1)", "termination": "YSn, with Y at 0.24 Å, Co at 0.45 Å and Sn at 1.07 Å beneath it as cut"}, "method": {"name": "r²SCAN on a slab", "program": "dft", "known_error": "In our r²SCAN tests on four faces of Fe and Ni, work functions were 0.25 to 1.0 eV too low, and Fe's mean surface energy matched measurement; other magnets' are untested."}, "notes": ["The slab was started in the crystal's magnetic order, and no other was tried at the face.", "The surface stress is rough: in our test on one face of a metal, it went from 0.8 to 1.9 N/m with the mesh and the thickness.", "The moments are sizes, for each element's outermost atoms, however deep those lie. Each is within a sphere whose radius is about 0.4 of its atom's shortest bond, so a change in that bond at the face changes the value by that alone.", "The cut breaks 12.5 Y–Co (3.14 to 3.69 Å), 12.5 Y–Sn (3.14 to 3.30 Å), 4.2 Co–Sn (2.67 Å) and 4.2 Y–Y (3.73 Å) bonds per nm², for the two new faces together.", "The slab is bare and stoichiometric. A learned potential (PET-OMat) chose its cut and starting positions, from which r²SCAN relaxed it. A reconstruction may have been missed, and no other thickness was tried.", "The values leave out spin–orbit coupling.", "The remaining notes are on the crystal's structure and ground state.", "r²SCAN puts the magnetic metals Cr, Fe and Co too low in energy beside many of their compounds, so one that has been made can seem unstable, most of all where that element is among its competing phases.", "A non-collinear magnetic order, of which none was calculated, may be lower.", "r²SCAN can give a metal moments that are too large, or that the real one lacks, and can choose the wrong order."], "structure": {"cell": {"a": 7.365, "b": 4.586, "c": 7.486}, "sites": [["Y", "4c", 0.0227, 0.25, 0.2116], ["Co", "4c", 0.3421, 0.25, 0.9329], ["Sn", "4c", 0.2082, 0.25, 0.602]], "relaxed_in": "r²SCAN", "starting_structure": "a calculated one from the Materials Project", "slab": {"atoms": 24, "thickness_A": 10.5, "surface_cell": {"a": 4.59, "b": 10.5, "gamma": 90.0}}}, "values": {"surface_energy_J_per_m2": 1.05, "work_function_eV": 3.35, "tensile_surface_stress_averaged_over_directions_N_per_m": 1.1, "outer_atoms_move_out_from_slab_middle_A": {"Sn": 0.02, "Y": -0.12}, "moment_within_spheres_of_topmost_atoms_μB": {"Co": 1.67}, "their_moment_within_spheres_in_the_crystal_μB": {"Co": 1.64}}, "ground_state": {"method": "r²SCAN", "program": "dft", "energy_above_hull_meV_per_atom": 66, "magnetic_order": "antiferromagnetic"}, "run_times": {"this_property": ["The learned potential PET-OMat, first guess at the structure, which DFT may not use (12 atoms): 10 s on 4 vCPUs (Intel Xeon).", "The learned potential PET-OMat, screening and relaxations of candidate slabs, 3 runs (at most 96 atoms): from 34 s (1 face) to 3.8 min (14 faces) on 16 vCPUs, summing to 5.2 min.", "r²SCAN relaxation in a fixed cell, 4 runs (24 atoms, spin-polarised, cell with vacuum, 6 steps): from 81 s to 2.0 min (both of those: 40 k-points) on 16 vCPUs (AMD EPYC), summing to 6.9 min.", "r²SCAN single point, 7 runs (spin-polarised): from 54 s (12 atoms, 864 k-points) to 2.7 min (24 atoms, 96 k-points, cell with vacuum) on 16 vCPUs (AMD EPYC), summing to 12 min.", "Together these used 6.4 vCPU-hours.", "These runs were for 4 cuts of its faces together."]}}